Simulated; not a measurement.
{"formula": "BaCa(CO3)2", "space_group": "P321", "property": "point defect", "of": {"defect": "K on Ba's site"}, "method": {"name": "r²SCAN supercell at one k-point, searched from several starting structures in PBEsol, relaxed in VASP, given its energies by single points in our DFT code, corrected for its size, and set against HSE06's band edges", "program": "VASP 6.6.1 for the supercells' structures, with our DFT code for their energies, our DFT code for the band edges and the permittivity, and pydefect 0.10.1 for the correction", "known_error": "Twenty-four acceptors' levels were 0.26 eV from measured ones on average, and mostly too deep, and localised holes were up to 0.8 eV too deep; formation energies were 0.5 eV off for Schottky and Frenkel pairs, nearly all in halides, and a like calculation of neutral oxygen vacancies was 0.8 eV off. All those tests but the oxygen vacancies' had VASP's energies for the supercells, and not our DFT code's. The cells weren't relaxed again in our DFT code, which would usually change the energies only slightly. A capture's relaxation and emission peak are more sensitive to that."}, "notes": ["Charges from +1 to −1 were calculated, in a supercell of 90 atoms whose images lie 10.6 Å apart. There, at one mean-value k-point, away from Γ, VASP relaxed nine defect structures with PBEsol, and then, with r²SCAN, the best at each charge that the defect held. A relaxation stops, often at its first step in the second functional, once it is predicted to gain under 4 meV more in the first or 8 meV in the second, and that gain is counted. One that runs out of steps may have up to 50 meV left. The size correction (after Kumagai and Oba) uses a static permittivity of 7.0 to 7.9 by axis.", "The remaining notes are on the crystal's structure and ground state.", "The gap in r²SCAN is typically 20 to 30% too narrow, by our tests."], "caution": "Some of these results are doubtful; see the notes after them.", "values": {"host_band_gap_eV": 6.1, "stable_charges": [0, -1], "further_charges_may_be_stable": true, "transition_levels": [{"charges": "0/-1", "above_valence_band_eV": 1.6, "below_conduction_band_eV": 4.5, "kind": "hole localised at the defect"}], "formation_energy_with_fermi_level_at_valence_band_top_eV": {"0": 0.83, "-1": 2.44}, "formation_energy_with_fermi_level_in_mid_gap_eV": -0.61, "growth_for_these_energies": {"favours_the_defect": "most", "chemical_potentials_from_elements_at_0_K_eV": {"K": -3.26, "Ba": -7.0}, "in_equilibrium_with": ["O₂ gas at 1000 K and 1 bar", "solid BaCO₃ from the Materials Project", "solid K₂C₂O₅ from our own calculations"]}, "unpaired_electrons": {"0": 1, "-1": 0}, "capture_of_a_carrier": {"charge_before": 0, "captures": "electron", "zero_phonon_line_eV": 4.5, "relaxation_energy_eV": 1.12, "mean_phonon_energy_meV": 71, "huang_rhys_factor": 15.8, "classical_barrier_to_nonradiative_capture_eV": 2.54, "emission_peak_if_radiative_eV": 3.37, "emission_width_at_300_K_eV": 0.71}}, "structure": {"cell": {"a": 8.69, "c": 6.125}, "sites": [["Ba", "3e", 0.3122, 0, 0], ["Ca", "3f", 0.6387, 0, 0.5], ["C", "2c", 0, 0, 0.2656], ["C", "2d", "1/3", "2/3", 0.1833], ["C", "2d", "1/3", "2/3", 0.6439], ["O", "6g", 0.0051, 0.8547, 0.2593], ["O", "6g", 0.1791, 0.6539, 0.1807], ["O", "6g", 0.1902, 0.5139, 0.6401]], "relaxed_in": "r²SCAN", "starting_structure": "a measured one from the Crystallography Open Database"}, "ground_state": {"method": "r²SCAN", "program": "our DFT code", "energy_above_hull_meV_per_atom": 0, "magnetic_order": "none"}, "notes_on_the_results": {"notes": ["Aligned by the mean electrostatic potential, HSE06's valence-band top lies 0.88 eV below r²SCAN's, and its conduction-band bottom 0.47 eV above r²SCAN's, whose gap is 4.75 eV with the supercell's settings. Unless it is said below, a deep level stays put while those edges move, so its depth changes by that edge's shift.", "The formation energies and levels are from single points in our DFT code with r²SCAN, at the same k-point, on the structures that VASP relaxed: the perfect cell's and the defect's at charges of +1, 0 and −1, and also as the trapped hole distorts it. The elements' energies are our DFT code's too, as the chemical potentials are. The structures, the spins, the orbitals that decide which states count and the relaxation that follows a capture are VASP's. So are r²SCAN's own gap and band edges above, and the energy by which the perfect crystal traps a carrier, which therefore compares only roughly with the energies here.", "At the level (0/−1) the hole is localised on and around one O (one with 1 Ba, 1 C, 1 Ca and 1 K neighbours). Its energy is taken from the orbital that it empties, in the distorted cell with that orbital filled, since r²SCAN would spread it out, and moves with the valence-band top from r²SCAN to HSE06. It isn't known whether the defect can turn positive, since no starting structure put a second hole into the first one's distortion.", "At a charge of −1, it has 10 O at 2.83 to 2.95 Å and 4 C at 3.17 to 3.21 Å, where Ba had 10 O at 2.79 to 2.87 Å and 4 C at 3.16 to 3.20 Å. At a charge of 0 the defect has the localised hole. 38% of its orbital is on one O, with 58% in all on two more O nearby. The first O's bond to C, of 1.28 Å, shortens by 0.01 Å, its bond to Ca, of 2.34 Å, lengthens by 0.15 Å, its bond to K, of 2.83 Å, lengthens by 0.11 Å, and its bond to Ba, of 2.85 Å, lengthens by 0.12 Å.", "At a charge of 0 the defect can capture an electron from the conduction-band bottom, which frees 4.50 eV. The atoms then move, by 3.3 amu^½ Å in mass-weighted distance, and give 1.12 eV to phonons, so the emission peaks at 3.37 eV. Of that relaxation, 0.41 eV is the correction for the cell's size, mostly for the ions' polarisation beyond it. The motion and its forces are only those within the cell. By the forces that set off that motion, the phonons' mean energy is 71 meV, and so the Huang–Rhys factor is 16. That makes the band 0.67 eV wide at half its height in the cold, and 0.71 eV at 300 K. The two states' parabolas cross 2.5 eV up, which is the classical barrier to capture without light. Any error in HSE06's gap passes into these energies. Stiff modes rule the phonons' mean energy, so the Huang–Rhys factor is a lower bound. The electron is taken from its band's edge, though by this method it first traps itself in this crystal, by 1.24 eV, which would lower the zero-phonon line by as much. In our tests in GaN, this method's emission peaks were 0.15 to 0.9 eV too low.", "By this method a hole also traps itself in the perfect crystal, by 0.83 eV, so no more than the rest of its depth binds it to the defect.", "O₂ is taken as no richer than at 1000 K and 1 bar, and all else is at 0 K. With the Fermi level less than 3.66 eV below the conduction-band bottom its energy is below zero, so it would form until it had pushed the Fermi level back.", "Only the nearest neighbours are listed, so longer bonds may be left out. HSE06 often makes so wide a gap too narrow, by a few tenths of an eV or, in the widest, by over 2 eV, so levels may lie further from one edge or both than is given, and one just inside the true gap may be missed. The edges' error also passes into the formation energies of charged states, and of those with a shallow or localised carrier.", "Another form of this crystal is 3 meV per atom lower, so this one may be unstable to a distortion that this supercell can't hold."]}, "run_times": {"this_property": ["Our DFT code, r²SCAN single point (30 atoms, 36 k-points): 22 s on 4 vCPUs (AMD EPYC).", "Our DFT code, HSE06 single point (30 atoms, 18 k-points): 71 s on 16 vCPUs (AMD EPYC).", "Our DFT code, r²SCAN single point with band energies (30 atoms, 60 k-points, bands at 4 k-points): 23 s on 4 vCPUs (AMD EPYC).", "Our DFT code, r²SCAN DFPT Γ-point phonons, permittivity and Born charges with their ground state (30 atoms, 36 k-points, further k-points of its own for the field's response): 93 s on 16 vCPUs (AMD EPYC).", "pydefect, finite-size charge corrections, 19 runs: 2 to 5 s each on 4 vCPUs, summing to 45 s.", "Our DFT code, r²SCAN single point, 5 runs (90 atoms, 1 k-point): from 29 s (charged cell) to 78 s (spin-polarised) on 4 vCPUs (Intel Xeon), summing to 4.0 min.", "Our DFT code, r²SCAN single point with band energies (30 atoms, 60 k-points, bands at 13 k-points): 57 s on 4 vCPUs (Intel Xeon).", "Its runs, timed or not, include those on the perfect crystal, and any on an element, but not those behind its hull of competing phases."]}}